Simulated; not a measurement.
{"title": "On HfF₄(100), one Hf atom takes 4 Br in exchange for the surface's halide", "sort": "ligand exchange", "process": "A model of a step in thermal atomic layer etching. Materials and reagents are varied systematically, so this pair needn't be a known or workable etch.", "surface": "HfF₄(100). The reacting atom is one of the top Hf atoms, chosen for its low coordination. It starts with 6 F as neighbours, of which 1 F is terminal.", "notation": "Each energy is that of its equation's right side less the left, so it's negative where energy is released. What isn't in square brackets is a gas.", "series": [{"series": "On fluorides and fluorinated surfaces, a metal atom takes 4 Br in exchange for the surface's halide", "what_changes": "the surface", "here": "HfF₄(100)"}, {"series": "On surfaces of HfF₄, a metal atom takes 4 Br in exchange for the surface's halide", "what_changes": "the face or the site", "here": "HfF₄(100)"}, {"series": "On HfF₄(100), one Hf atom takes 4 of an anionic ligand in exchange for the surface's halide", "what_changes": "the ligand", "here": "Br"}, {"series": "On HfF₄(100), one Hf atom takes one Br after another", "what_changes": "their number", "here": 4}, {"series": "On fluorides and fluorinated surfaces, a metal atom takes as many Br as its valence", "what_changes": "the surface", "here": "HfF₄(100)"}], "method": {"slab": "The slab was cut from the crystal, at r²SCAN+rVV10's lattice, as a stoichiometric and nonpolar one whose ending the learned potential PET-MAD chose. Both its sides were relaxed in r²SCAN+rVV10 before its lowest atoms were held. For this record DFT relaxed all but the 54 held atoms of the slab's 160 (Hf₃₂F₁₂₈), in a periodic cell of 12.51 by 12.51 Å at 104° (1.52 nm²) that is 32.5 Å high.", "dft": "Plane-wave PAW DFT in our DFT code, with a cutoff of 570 eV (around which the plane waves fade out), the Γ point alone, Gaussian smearing of 0.02 eV and a dipole correction. Each gas is one molecule in a box, at the same cutoff. Structures were converged on r²SCAN+rVV10's own forces, to 0.03 eV/Å unless a doubt says otherwise, by our optimiser, in which a learned potential only chooses the next point. Each energy is then a single point with a search for lower electronic states, magnetic ones included. The values in HSE06-D3(BJ), rev-vdW-DF2, RPBE and ωB97M-V are such single points on r²SCAN+rVV10's structures, and not those methods' own minima or saddles. RPBE has no dispersion term, so can put a state that dispersion binds, as it does a large adsorbed molecule, far too high.", "search": "Each changed surface was searched with the potential PET-MAD-S 1.6, learned from r²SCAN without spin, with D3(BJ) added, in 480 to 576 relaxations from random starts, short hot dynamics, ligands placed anew and hops of anions. Only forms in which every ligand is whole and bonded to the reacting atom, and no other metal atom has moved by over 1.6 Å, were counted. Those counts include a deeper search, from new starts and with more moves of anions, for the surface with 3 Br on its Hf atom and 3 F fewer, the surface with 4 Br on its Hf atom and 4 F fewer and the surface without its Hf atom and 4 F. For the surface with 4 Br on its Hf atom and 4 F fewer, DFT also relaxed a form that was found from another start, or on the matching slab of Zr. The vacancy was also searched without the limit on moves, which gained 0.1 eV at most. Molecules' shapes and spins were searched with the learned potential OrbMol-v2. DFT relaxed the lowest one or few of each, and its own lowest is given. A lower form may exist.", "crystal": "The bulk crystal is HfF₄ in the space group C2/c, relaxed in r²SCAN+rVV10, with a 3×3×4 mesh of k-points."}, "known_errors": ["This sort missed our check against the temperatures at which chlorosilanes and TiCl₄ begin to etch fluoride powders, which tests only an order. Over 17 cases, the energy of an atom's whole removal from one flat face in r²SCAN+rVV10 put 28 of 38 like pairs (74%) in the measured order, where the mark was 75% and chance gives 50%. Those cases rest on seven slabs, and no other ligand or sort of surface was tested.", "A search with twice the effort and another seed led DFT to a form of one of the changed surfaces over 0.1 eV lower in 11 of 46 repeated cases (by up to 1.33 eV). Those repeats were made without any deeper search. On halides, slabs with 1.5 to 2.1 times the atoms changed 12 cases' energies by 0.076 eV on average (2.1% of their mean size), and by at most 0.22. VASP, on the same structures and where it found the same total moments, changed 26 cases' energies by 0.035 eV on average (1.3% of their mean size), and by at most 0.18. A finer k-mesh changed 24 cases' energies by 0.007 eV on average (0.2% of their mean size), and by at most 0.08.", "With two or more ligands on the atom, one search alone can miss a far lower form. ", "Molecules and crystals passed our check of the changes between like cases, against measured or tabulated enthalpies, which include the vibrations that these energies lack. r²SCAN+rVV10's mean errors, with their shares of the enthalpies' mean size, were 0.17 eV (5%) for 19 sublimations of halides, 0.10 eV (9%) for 13 gaseous dimers and adducts, 0.31 eV (33%) for 9 gas reactions that each exchange two to four F for Cl (half of it from InF₃ alone) and 0.33 eV (35%) for 4 reactions that form gaseous acetylacetonates. In the first two groups its values mostly lie above the enthalpies. On r²SCAN+rVV10's structures the four shares were 4, 8, 50 and 52% in HSE06-D3(BJ); 11, 10, 39 and 46% in rev-vdW-DF2; 43, 42, 41 and 53% in RPBE; 4, 5, 35 and 24% in ωB97M-V.", "Energies are electronic ones, extrapolated to no smearing, with no zero-point, thermal or entropy terms and no spin–orbit coupling. They hold for this slab and coverage, and the slab's size wasn't varied for this case.", "These are differences between minima. No barrier was calculated, nor any decomposition of the ligands, and each gas is the one written molecule, though some would condense or form larger ones."], "values": [{"quantity": "energy to take up the last ligand from its acid", "definition": "[the surface with 3 Br on its Hf atom and 3 F fewer] + HBr → [the surface with 4 Br on its Hf atom and 4 F fewer] + HF", "eV": {"r²SCAN+rVV10": 1.06, "HSE06-D3(BJ)": 0.89, "ωB97M-V": 1.05}}, {"quantity": "energy for the atom to leave with its ligands", "definition": "[the surface with 4 Br on its Hf atom and 4 F fewer] → [the surface without its Hf atom and 4 F] + HfBr₄", "eV": {"r²SCAN+rVV10": 2.05, "HSE06-D3(BJ)": 1.85, "ωB97M-V": 2.2}}, {"quantity": "energy for the atom to leave as its plain halide", "definition": "[the starting surface] → [the surface without its Hf atom and 4 F] + HfF₄", "eV": {"r²SCAN+rVV10": 3.65, "HSE06-D3(BJ)": 3.23, "rev-vdW-DF2": 2.69, "RPBE": 0.81, "ωB97M-V": 3.69}, "agreement": "The 4 methods with dispersion agree on the sign, and span 1.00 eV, or 27% of r²SCAN+rVV10's value. RPBE, without dispersion, has the same sign as r²SCAN+rVV10."}, {"quantity": "energy of the whole removal from this site", "definition": "[the starting surface] + 4 HBr → [the surface without its Hf atom and 4 F] + HfBr₄ + 4 HF", "eV": {"r²SCAN+rVV10": 4.4, "HSE06-D3(BJ)": 3.64, "rev-vdW-DF2": 3.56, "RPBE": 1.74, "ωB97M-V": 4.45}, "agreement": "The 4 methods with dispersion agree on the sign, and span 0.89 eV, or 20% of r²SCAN+rVV10's value. RPBE, without dispersion, has the same sign as r²SCAN+rVV10."}, {"quantity": "energy of the whole removal from the bulk crystal", "definition": "[one Hf atom's share of the bulk crystal] + 4 HBr → HfBr₄ + 4 HF", "eV": {"r²SCAN+rVV10": 3.48, "HSE06-D3(BJ)": 2.79, "rev-vdW-DF2": 2.85, "RPBE": 1.42, "ωB97M-V": 3.54}, "agreement": "The 4 methods with dispersion agree on the sign, and span 0.75 eV, or 22% of r²SCAN+rVV10's value. RPBE, without dispersion, has the same sign as r²SCAN+rVV10."}, {"quantity": "energy to take up the last ligand from another reagent", "definition": "[the surface with 3 Br on its Hf atom and 3 F fewer] + SiBr₄ → [the surface with 4 Br on its Hf atom and 4 F fewer] + SiFBr₃", "eV": {"r²SCAN+rVV10": 0.51, "RPBE": 0.8, "ωB97M-V": 0.51}}, {"quantity": "energy of the whole removal from this site by that reagent", "definition": "[the starting surface] + 4 SiBr₄ → [the surface without its Hf atom and 4 F] + HfBr₄ + 4 SiFBr₃", "eV": {"r²SCAN+rVV10": 2.21, "HSE06-D3(BJ)": 2.02, "rev-vdW-DF2": 1.64, "RPBE": -0.09, "ωB97M-V": 2.31}, "agreement": "The 4 methods with dispersion agree on the sign, and span 0.67 eV, or 30% of r²SCAN+rVV10's value. RPBE, without dispersion, has the opposite sign to r²SCAN+rVV10."}], "notes": ["In the search for the surface with 3 Br on its Hf atom and 3 F fewer, the learned potential met a form 0.57 eV below its own lowest, in which a ligand was no longer bonded to the reacting atom, and which DFT didn't calculate. That form was passed over, so the state may be metastable.", "With 3 Br, a ligand is mainly bonded to a neighbouring Hf atom.", "In the search for the surface with 4 Br on its Hf atom and 4 F fewer, the learned potential met a form 0.75 eV below the given one, in which a ligand was no longer bonded to the reacting atom, and which DFT didn't calculate. That form was passed over, so the state may be metastable."], "states": {"about": "All of these are r²SCAN+rVV10's, unless a key names another method. An atom's number is its place in the cell, and a bonded neighbour is any atom within about 1.3 times the sum of the covalent radii. A slab's gap and edges are those of the whole thin slab at its k-points, surface states and underside included, so they aren't the material's own. Where a molecule has no bound empty level, its LUMO is a state of its box. The dipole is the whole cell's, and is positive where its positive end is on top. Numbers differ from state to state. Positions are those of the reacting atom, its ligands and their bonded neighbours, or of the atoms around a vacancy, with the vacuum along +z.", "each": [{"state": "the starting surface", "formula": "Hf₃₂F₁₂₈", "bonded_neighbours_Å": {"Hf30": "F148 1.87, F128 2.01, F134 2.02, F117 2.02, F139 2.04, F109 2.11"}, "bonds_that_tie_it_to_the_surface_Å": {"Hf30": [2.01, 2.02, 2.02, 2.04, 2.11]}, "bader_charges_e": {"Hf30": 2.91}, "gap_eV": {"r²SCAN+rVV10": 6.05, "HSE06-D3(BJ)": 7.61}, "band_edges_from_the_vacuum_eV": {"r²SCAN+rVV10": {"highest_filled": -10.83, "lowest_empty": -4.78}, "HSE06-D3(BJ)": {"highest_filled": -11.99, "lowest_empty": -4.38}}, "dipole_e_Å": 0.0, "positions_Å": "Hf30 4.20 6.51 17.83; F109 5.38 6.00 16.17; F117 4.10 4.52 18.15; F128 5.95 7.34 18.35; F134 3.69 8.34 17.14; F139 2.76 6.08 16.46; F148 3.32 6.80 19.46"}, {"state": "the surface with 3 Br on its Hf atom and 3 F fewer", "formula": "Hf₃₂Br₃F₁₂₅", "other_starts_relaxed_by_dft_lie_higher_by_eV": [0.29, 0.37], "bonded_neighbours_Å": {"Hf30": "F133 2.08, F109 2.09, F116 2.16, F127 2.16, Br158 2.48, Br160 2.54, Br159 2.98"}, "bonds_that_tie_it_to_the_surface_Å": {"Hf30": [2.08, 2.09, 2.16, 2.16]}, "ligands'_bonds_to_metal_atoms_Å": ["Br: Br158–Hf30 2.48", "Br: Br159–Hf21 2.57, Br159–Hf30 2.98", "Br: Br160–Hf30 2.54"], "rise_from_its_starting_place_Å": 0.11, "bader_charges_e": {"Hf30": 2.64, "Br159": -0.6, "Br160": -0.58, "sum over the ligands": -1.71}, "gap_eV": {"r²SCAN+rVV10": 3.47, "HSE06-D3(BJ)": 4.44}, "dipole_e_Å": 0.05}, {"state": "the surface with 4 Br on its Hf atom and 4 F fewer", "formula": "Hf₃₂Br₄F₁₂₄", "other_starts_relaxed_by_dft_lie_higher_by_eV": [0.08, 0.16, 0.18, 0.21, 0.23, 0.23, 0.25], "bonded_neighbours_Å": {"Hf30": "F132 2.02, F137 2.06, F109 2.16, Br160 2.49, Br159 2.65, Br158 2.88, Br157 2.90"}, "bonds_that_tie_it_to_the_surface_Å": {"Hf30": [2.02, 2.06, 2.16]}, "ligands'_bonds_to_metal_atoms_Å": ["Br: Br157–Hf21 2.61, Br157–Hf30 2.90", "Br: Br158–Hf24 2.55, Br158–Hf30 2.88", "Br: Br159–Hf21 3.00, Br159–Hf30 2.65", "Br: Br160–Hf30 2.49"], "rise_from_its_starting_place_Å": 0.13, "bader_charges_e": {"Hf30": 2.59, "Br157": -0.59, "Br158": -0.59, "Br159": -0.59, "Br160": -0.52, "sum over the ligands": -2.29}, "gap_eV": {"r²SCAN+rVV10": 3.56, "HSE06-D3(BJ)": 4.51}, "band_edges_from_the_vacuum_eV": {"r²SCAN+rVV10": {"highest_filled": -8.06, "lowest_empty": -4.5}, "HSE06-D3(BJ)": {"highest_filled": -8.59, "lowest_empty": -4.08}}, "dipole_e_Å": 0.23, "positions_Å": "Hf21 7.74 8.64 17.92; Hf24 3.01 2.38 17.80; Hf30 4.20 6.77 17.96; F109 5.37 6.22 16.22; F132 3.56 8.36 16.90; F137 2.88 5.97 16.60; Br157 5.42 9.19 18.99; Br158 3.70 4.29 19.34; Br159 6.56 6.08 18.95; Br160 2.49 7.32 19.67"}, {"state": "HBr", "formula": "HBr", "bonded_neighbours_Å": {"H1": "Br2 1.42"}, "bader_charges_e": {"H1": 0.13, "Br2": -0.13}}, {"state": "HF", "formula": "HF", "bonded_neighbours_Å": {"H1": "F2 0.92"}, "bader_charges_e": {"H1": 0.72, "F2": -0.72}}, {"state": "the surface without its Hf atom and 4 F", "formula": "Hf₃₁F₁₂₄", "other_starts_relaxed_by_dft_lie_higher_by_eV": [0.05, 0.13, 0.31], "bonded_neighbours_Å": {"F136": "Hf30 1.91", "F115": "Hf24 1.88", "Hf21": "F126 1.88, F138 1.89, F108 2.01, F109 2.11, F125 2.13, F112 2.14", "Hf24": "F115 1.88, F140 1.89, F141 2.03, F116 2.07, F121 2.11, F130 2.13", "Hf29": "F143 1.86, F129 2.03, F123 2.05, F128 2.06, F127 2.06, F137 2.08", "Hf22": "F52 2.02, F50 2.03, F112 2.04, F53 2.04, F45 2.08, F118 2.08, F111 2.09", "F126": "Hf21 1.88", "Hf25": "F139 1.88, F131 1.91, F122 2.13, F141 2.14, F117 2.15, F114 2.16, F108 2.20"}, "gap_eV": {"r²SCAN+rVV10": 5.8, "HSE06-D3(BJ)": 7.39}, "dipole_e_Å": -0.1, "positions_Å": "Hf21 -1.84 -3.47 17.81; Hf22 -2.16 -6.42 15.01; Hf24 2.93 2.53 17.92; Hf25 -0.41 0.39 17.89; Hf29 2.57 10.26 16.90; F115 2.97 4.06 19.01; F126 -1.27 -4.56 19.22; F136 2.88 6.15 16.21"}, {"state": "HfBr₄", "formula": "HfBr₄", "bonded_neighbours_Å": {"Hf1": "Br3 2.45, Br4 2.45, Br2 2.45, Br5 2.45"}, "bader_charges_e": {"Hf1": 2.22, "Br2": -0.56, "Br3": -0.56, "Br4": -0.56, "Br5": -0.56}, "homo_lumo_gap_eV": {"r²SCAN+rVV10": 5.02, "HSE06-D3(BJ)": 5.81}, "positions_Å": "Hf1 8.43 7.69 7.68; Br2 9.73 6.19 6.25; Br3 6.28 6.65 8.22; Br4 9.66 8.13 9.74; Br5 8.03 9.80 6.50"}, {"state": "HfF₄", "formula": "HfF₄", "bonded_neighbours_Å": {"Hf1": "F5 1.89, F2 1.89, F4 1.89, F3 1.89"}, "bader_charges_e": {"Hf1": 2.78, "F5": -0.69}}, {"state": "SiBr₄", "formula": "SiBr₄", "bonded_neighbours_Å": {"Si1": "Br4 2.19, Br3 2.19, Br5 2.19, Br2 2.19"}, "bader_charges_e": {"Si1": 2.72, "Br5": -0.68}}, {"state": "SiFBr₃", "formula": "SiBr₃F", "bonded_neighbours_Å": {"Si1": "F2 1.58, Br3 2.18, Br4 2.18, Br5 2.18"}, "bader_charges_e": {"Si1": 2.94, "F2": -0.86, "Br5": -0.69}}]}, "run_times": ["r²SCAN+rVV10 relaxation in our DFT code, with the learned potential PET-MAD choosing the steps, 20 runs (155 to 160 atoms): 59 to 289 s each on 16 vCPUs (AMD EPYC, Intel Xeon).", "r²SCAN+rVV10 single point in our DFT code, with a search for lower electronic states, 20 runs (155 to 160 atoms): 144 to 628 s each on 16 vCPUs (AMD EPYC, Intel Xeon).", "search for low forms with the learned potential PET-MAD and D3(BJ), 9 runs (155 to 160 atoms): 1,470 to 5,680 s each on 16 vCPUs (AMD EPYC, Intel Xeon).", "search for low forms with the learned potential PET-MAD and D3(BJ), 3 runs (155 to 160 atoms): 2,916 to 3,122 s each on 32 vCPUs (AMD EPYC).", "rev-vdW-DF2 single point in our DFT code, with a search for lower electronic states, 5 runs (155 to 160 atoms): 68 to 238 s each on 16 vCPUs (AMD EPYC, Intel Xeon).", "RPBE single point in our DFT code, with a search for lower electronic states, 5 runs (155 to 160 atoms): 55 to 241 s each on 16 vCPUs (AMD EPYC, Intel Xeon).", "HSE06-D3(BJ) single point in our DFT code, with a search for lower electronic states, 2 runs (155 to 160 atoms): 26 to 29 s each on one H200.", "ωB97M-V single point in our DFT code, with a search for lower electronic states, 2 runs (155 to 160 atoms): 72 to 75 s each on one H200.", "HSE06-D3(BJ) single point in our DFT code, with a search for lower electronic states (160 atoms): 1,983 s on 16 vCPUs (AMD EPYC 9755).", "a run of our DFT code that needed more memory (160 atoms): 2,742 s on 16 vCPUs (Intel Xeon).", "ωB97M-V single point in our DFT code, with a search for lower electronic states (160 atoms): 3,280 s on 32 vCPUs (Intel Xeon).", "HSE06-D3(BJ) single point in our DFT code, with a search for lower electronic states, 2 runs (155 to 160 atoms): 26 to 35 s each on one H100.", "ωB97M-V single point in our DFT code, with a search for lower electronic states, 2 runs (155 to 160 atoms): 77 to 86 s each on one H100.", "search for a molecule's low forms with the learned potential OrbMol-v2, 6 runs (2 to 5 atoms): 9 to 16 s each on 8 vCPUs (AMD EPYC, Intel Xeon).", "r²SCAN+rVV10 relaxation of a molecule in our DFT code, with the learned potential OrbMol-v2 choosing the steps, 6 runs (2 to 5 atoms): 12 to 27 s each on 16 vCPUs (AMD EPYC).", "r²SCAN+rVV10 single point of a molecule in our DFT code, with a search for lower electronic states, 6 runs (2 to 5 atoms): 32 to 78 s each on 8 vCPUs (AMD EPYC).", "rev-vdW-DF2 single point of a molecule in our DFT code, with a search for lower electronic states, 6 runs (2 to 5 atoms): 18 to 50 s each on 8 vCPUs (AMD EPYC, Intel Xeon).", "RPBE single point of a molecule in our DFT code, with a search for lower electronic states, 6 runs (2 to 5 atoms): 9 to 20 s each on 8 vCPUs (AMD EPYC, Intel Xeon).", "HSE06-D3(BJ) single point of a molecule in our DFT code, with a search for lower electronic states, 2 runs (2 atoms): 19 to 21 s each on 8 vCPUs (AMD EPYC).", "ωB97M-V single point of a molecule in our DFT code, with a search for lower electronic states, 2 runs (2 atoms): 59 to 66 s each on 8 vCPUs (AMD EPYC).", "HSE06-D3(BJ) single point of a molecule in our DFT code, with a search for lower electronic states, 4 runs (5 atoms): 8 to 11 s each on one H200.", "ωB97M-V single point of a molecule in our DFT code, with a search for lower electronic states, 2 runs (5 atoms): 15 to 17 s each on one H200.", "ωB97M-V single point of a molecule in our DFT code, with a search for lower electronic states, 2 runs (5 atoms): 17 s each on one H100.", "r²SCAN+rVV10 single point of the bulk crystal in our DFT code, with a search for lower electronic states (30 atoms): 32 s on 16 vCPUs (AMD EPYC).", "rev-vdW-DF2 single point of the bulk crystal in our DFT code, with a search for lower electronic states (30 atoms): 13 s on 16 vCPUs (AMD EPYC).", "RPBE single point of the bulk crystal in our DFT code, with a search for lower electronic states (30 atoms): 12 s on 16 vCPUs (AMD EPYC).", "HSE06-D3(BJ) single point of the bulk crystal in our DFT code, with a search for lower electronic states (30 atoms): 26 s on one H200.", "ωB97M-V single point of the bulk crystal in our DFT code, with a search for lower electronic states (30 atoms): 43 s on one H200."]}